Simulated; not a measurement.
{"formula": "SrGe7N10", "space_group": "Pc", "property": "Bader charges", "method": {"name": "r²SCAN, with Bader's analysis of the density", "program": "our DFT code", "known_error": "In our tests on over 100 crystals, our DFT code's and VASP's mean charges of an element differed by 0.01 e in the median, and by about 0.3 e at most, in perchlorates, where our DFT code's match a calculation with all the electrons."}, "notes": ["Sites are numbered by element in the order of the structure's list, and are given only where an element's atoms differ by 0.05 e or more.", "A Bader charge is not an oxidation state: in a salt it's usually smaller, and in an alloy it also counts how the atoms share the space.", "Our own script averages the atoms' charges, and gives any maximum of the density on a bond between two like atoms of a non-metal or metalloid to those atoms.", "The remaining notes are on the crystal's structure and ground state.", "The gap in r²SCAN is typically 20 to 30% too narrow, by our tests."], "values": {"mean_charges_e": {"Sr": 1.65, "Ge": 2.15, "N": -1.67}, "charges_of_unlike_sites_e": {"Ge1": 2.14, "Ge2": 2.17, "Ge3": 2.1, "Ge4": 2.19, "Ge5": 2.11, "Ge6": 2.17, "Ge7": 2.16, "N1": -1.7, "N2": -1.68, "N3": -1.65, "N4": -1.69, "N5": -1.69, "N6": -1.68, "N7": -1.63, "N8": -1.66, "N9": -1.65, "N10": -1.66}, "mean_basin_volumes_Å3": {"Sr": 21.9, "Ge": 8.9, "N": 16.6}}, "structure": {"cell": {"a": 7.207, "b": 7.114, "c": 10.16, "beta": 105.74}, "sites": [["Sr", "2a", -0.0073, 0.0272, -0.0067], ["Ge", "2a", 0.0631, 0.3737, 0.3221], ["Ge", "2a", 0.2481, 0.3642, 0.641], ["Ge", "2a", 0.3714, 0.0293, 0.3081], ["Ge", "2a", 0.428, 0.3696, 0.9458], ["Ge", "2a", 0.5663, 0.0281, 0.6181], ["Ge", "2a", 0.6172, 0.3782, 0.2503], ["Ge", "2a", 0.8031, 0.3935, 0.5598], ["N", "2a", 0.0265, 0.3742, 0.5], ["N", "2a", 0.1455, 0.1422, 0.2944], ["N", "2a", 0.2057, 0.4131, 0.8093], ["N", "2a", 0.3424, 0.1262, 0.6546], ["N", "2a", 0.4147, 0.4602, 0.1108], ["N", "2a", 0.4614, 0.1162, 0.9627], ["N", "2a", 0.5993, 0.1253, 0.2735], ["N", "2a", 0.6286, 0.5, 0.9096], ["N", "2a", 0.7745, 0.1562, 0.6116], ["N", "2a", 0.8336, 0.4165, 0.1908]], "relaxed_in": "r²SCAN", "starting_structure": "a calculated one from the Materials Project"}, "ground_state": {"method": "r²SCAN", "program": "our DFT code", "energy_above_hull_meV_per_atom": 35, "magnetic_order": "none"}, "run_times": {"this_property": ["Our DFT code, r²SCAN single point with Bader charges (36 atoms, 80 k-points): 34 s on 16 vCPUs (Intel Xeon)."]}}